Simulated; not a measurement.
{"title": "The residual resistivity of Al3Ti (D022) with vacancies on sites of Al, 6.2 for each 100 of all its sites, which is 8% of its Al sites", "composition, at.%": {"Ti": 26.7, "Al": 73.3}, "the perfect crystal": "Al3Ti (D022), I4/mmm (139)", "series": ["The residual resistivity of Al3Ti (D022) with vacancies on sites of Al", "The residual resistivity of Al3Ti (D022) with defects, about 6 for each 100 of all the crystal's sites", "The residual resistivity of aluminides with vacancies on sites of Al, about 6 for each 100 of all the crystal's sites"], "method": "The Kubo–Greenwood formula, summed by our own script on the levels and velocities of plane-wave PAW DFT in VASP 6.6.1, in r²SCAN, PBEsol and LDA, all on structures that PBEsol relaxed at 400 eV on 2×2×2 k-points. Each method has one self-consistent run on each cell, on 8 other inequivalent k-points, at 400 eV, with a Gaussian smearing of 0.1 eV and the PBE PAW datasets Al and Ti_pv. The runs have no spin, and no moments were tried. A periodic cell conducts perfectly by itself, so each one's conductivity, as a mean over directions, was summed with an added scattering rate η of 0.1 to 0.5 eV (a Lorentzian's half width), and fitted to 1/(ρ + aη) + cη. The result is the cells' mean ρ, and the extrapolation is our own. The atoms are at rest, so it leaves out phonons, as well as grain boundaries, surfaces, spin–orbit coupling and localisation beyond the cell.", "structures found by": "Three supercells of different shapes each had 48 Ti and 144 Al sites. In each, 12 random Al atoms were taken out. Each cell was shaken and relaxed on the learned potential PET-MAD, and PBEsol then relaxed its atoms and its cell. The disorder is frozen in, and wasn't annealed. We didn't calculate whether the crystal would hold so much, or would hold it in this form, so a real film may instead have other defects, clusters or a second phase.", "our tests": "We compared about 680 of our results with about 3 defects for each 100 sites, in PBEsol, with the dilute limit by another method and program, which they needn't match exactly. In hosts with ample carriers, about 530 defects with no spin gave a median of 0.99 times that limit, with four fifths between 0.78 and 1.22 times, and all between 0.3 and 2.5. Another 70 weak scatterers, whose limit is under 5 µΩ·cm, gave 0.8 to 2.3 times, and 34 that were run with spin 0.2 to 1.9. In semimetals and other hosts with few carriers, 46 gave 0.1 to 3.3 times. That leaves out the cases that we call unresolved and ten whose guests lay in another place, and no larger amount was compared. The functionals share these errors, so their spread is no bound on them.", "lab check": "This method narrowly passed its lab check on crystals. r²SCAN (or PBEsol, for three with moments) was off by a factor of 1.32 on average, where our limit for passing is 1.35, against the measured residual resistivities of 21 crystals with 2 to 26% of vacancies or solutes. It gave 0.6 to 1.3 times the measured value, but 3.5 times for one nitride whose perfect crystal is unstable. It put in the right order all ten pairs that differ only in amount, and whose measured values differ by over 20%. None had interstitials or exchanged atoms, and none was of NiAl, TiN, Ru, Mo, Rh or Ir.", "results": {"r²SCAN": {"the residual resistivity, in µΩ·cm": 107, "the same from each cell alone, µΩ·cm": [113, 105, 102], "the same from η of 0.2 to 0.6 eV, µΩ·cm": 110, "the same for the perfect crystal, which should give zero, µΩ·cm": 2.1, "states at the Fermi level, per eV and atom": 0.55, "the perfect crystal's states there": 0.4}, "PBEsol": {"the residual resistivity, in µΩ·cm": 102, "the same from each cell alone, µΩ·cm": [108, 100, 96.4], "the same from η of 0.2 to 0.6 eV, µΩ·cm": 106, "the same for the perfect crystal, which should give zero, µΩ·cm": 2.6, "states at the Fermi level, per eV and atom": 0.62, "the perfect crystal's states there": 0.42}, "LDA": {"the residual resistivity, in µΩ·cm": 102, "the same from each cell alone, µΩ·cm": [109, 100, 97.3], "the same from η of 0.2 to 0.6 eV, µΩ·cm": 106, "the same for the perfect crystal, which should give zero, µΩ·cm": 2.7, "states at the Fermi level, per eV and atom": 0.63, "the perfect crystal's states there": 0.43}}, "the methods' range, as % of their mean": 5, "the resistivity over the number of defects for each 100 of all the sites, µΩ·cm": {"r²SCAN": 17, "PBEsol": 16, "LDA": 16}, "each element's rough share of the states at the Fermi level within the atoms' spheres, in r²SCAN, %": {"Ti": 87, "Al": 13}, "the relaxed cells, in PBEsol": {"density, g/cm³": 3.3, "the perfect crystal's density, g/cm³": 3.43, "swelling over the perfect crystal with as many sites, % by volume (unsure by 0.5 points or more)": -1.3, "the largest principal strain of any cell against the perfect crystal, at equal volumes, % (unsure by up to 2 points)": 0.3, "rms move of the atoms from their sites, Å": 0.04, "shortest and typical distance from an atom of the first element to the nearest of the second, Å": {"Ti–Ti": [3.59, 3.78], "Ti–Al": [2.66, 2.68], "Al–Al": [2.65, 2.69]}}, "the first cell": {"vectors, Å": [[-7.617, 7.623, -8.498], [3.804, 11.418, 8.486], [11.416, 3.809, -8.492]], "atoms, Å": [["Al", 3.75, 11.43, -12.75], ["Al", 11.39, 5.71, -6.38], ["Al", -5.72, 7.63, -6.39], ["Al", -1.9, 9.52, -8.52], ["Al", 0.01, 9.51, -10.6], ["Al", -3.8, 7.61, -4.33], ["Al", -3.79, 9.5, -6.39], ["Al", 9.52, 9.53, -8.5], ["Al", -1.9, 7.61, -2.16], ["Al", -0.02, 5.69, -2.15], ["Al", -0.01, 7.6, -4.33], ["Al", -0.03, 9.5, -6.4], ["Al", 1.9, 7.61, -6.39], ["Al", 1.9, 9.51, -8.5], ["Al", 1.87, 11.42, -10.65], ["Al", 3.81, 9.51, -10.62], ["Al", 3.79, 15.23, -12.72], ["Al", 11.42, 9.52, -6.37], ["Al", -5.72, 11.41, -6.37], ["Al", 1.91, 5.71, 0.01], ["Al", 1.92, 7.58, -2.14], ["Al", 3.87, 5.67, -2.14], ["Al", 3.79, 7.61, -4.25], ["Al", 3.83, 9.55, -6.38], ["Al", 5.72, 7.65, -6.37], ["Al", 5.7, 9.56, -8.45], ["Al", 5.69, 11.43, -10.63], ["Al", 7.6, 9.53, -10.62], ["Al", -3.82, 11.45, -4.23], ["Al", -3.82, 13.33, -6.35], ["Al", -1.91, 11.42, -6.38], ["Al", 5.71, 5.69, -0.04], ["Al", 5.74, 7.64, -2.13], ["Al", 7.58, 5.69, -2.13], ["Al", 7.61, 7.61, -4.2], ["Al", 7.57, 9.59, -6.36], ["Al", 9.49, 7.65, -6.37], ["Al", 1.88, 13.32, -8.51], ["Al", 9.45, 7.65, -2.11], ["Al", 3.77, 13.34, -10.62], ["Al", -1.89, 9.52, 0.0], ["Al", -1.9, 11.42, -2.13], ["Al", 0.01, 9.51, -2.14], ["Al", 0.0, 11.41, -4.25], ["Al", 0.0, 13.31, -6.37], ["Al", 1.9, 11.41, -6.38], ["Al", 11.44, 11.43, -4.23], ["Al", 0.0, 9.53, 2.13], ["Al", 1.93, 7.62, 2.15], ["Al", 1.91, 9.51, 0.02], ["Al", 1.91, 11.42, -2.13], ["Al", 3.82, 9.51, -2.14], ["Al", 3.82, 11.42, -4.3], ["Al", 3.83, 13.28, -6.37], ["Al", 5.7, 13.34, -8.46], ["Al", 5.7, 15.23, -10.59], ["Al", 7.61, 13.32, -10.62], ["Al", 5.72, 19.04, -10.63], ["Al", -3.82, 13.34, -2.13], ["Al", 3.83, 9.52, 2.14], ["Al", -1.9, 15.23, -6.36], ["Al", 5.73, 9.52, -0.02], ["Al", 5.76, 11.38, -2.12], ["Al", 7.6, 11.42, -4.24], ["Al", 7.56, 13.27, -6.37], ["Al", 9.52, 11.43, -6.37], ["Al", -0.02, 15.23, -4.24], ["Al", 0.03, 17.14, -6.38], ["Al", 1.91, 15.21, -6.37], ["Al", 1.91, 17.13, -8.5], ["Al", 9.45, 11.38, -2.12], ["Al", 3.8, 17.14, -10.6], ["Al", -1.94, 13.32, -0.02], ["Al", -1.92, 15.24, -2.16], ["Al", 0.0, 13.33, -2.13], ["Al", 11.4, 15.27, -4.19], ["Al", -0.01, 13.33, 2.12], ["Al", 1.91, 11.44, 2.13], ["Al", 1.91, 13.35, 0.0], ["Al", 1.91, 15.23, -2.1], ["Al", 3.83, 13.31, -2.13], ["Al", 3.79, 15.23, -4.25], ["Al", 3.75, 17.17, -6.4], ["Al", 5.68, 15.24, -6.39], ["Al", 5.7, 20.92, -8.52], ["Al", 13.26, 15.28, -2.13], ["Al", 3.8, 9.54, 6.33], ["Al", 3.82, 11.4, 4.24], ["Al", 3.82, 13.33, 2.1], ["Al", 5.75, 11.46, 2.12], ["Al", 5.75, 13.32, 0.05], ["Al", 5.71, 15.24, -2.12], ["Al", 7.62, 13.34, -2.11], ["Al", 7.59, 15.23, -4.27], ["Al", 7.57, 17.13, -6.43], ["Al", 9.49, 15.22, -6.37], ["Al", -1.88, 17.15, -0.03], ["Al", 5.72, 11.44, 6.35], ["Al", 0.03, 17.14, -2.11], ["Al", 7.67, 11.48, 4.17], ["Al", 9.49, 13.34, 0.06], ["Al", 9.55, 15.28, -2.12], ["Al", 11.39, 13.33, -2.1], ["Al", 3.76, 19.05, -4.29], ["Al", 3.75, 20.91, -6.35], ["Al", 5.68, 19.02, -6.42], ["Al", 7.6, 7.6, -12.7], ["Al", -3.8, 5.72, -6.38], ["Al", 1.91, 15.23, 2.1], ["Al", 1.9, 19.05, -2.1], ["Al", 3.77, 17.14, -2.08], ["Al", 9.47, 5.72, -8.53], ["Al", -1.97, 3.76, -2.13], ["Al", -0.02, 1.91, -2.14], ["Al", -0.01, 3.83, -4.33], ["Al", 5.74, 15.23, 2.11], ["Al", 1.9, 5.73, -8.46], ["Al", 1.89, 7.62, -10.62], ["Al", 7.62, 17.15, -2.14], ["Al", 7.59, 19.04, -4.28], ["Al", 7.59, 20.95, -6.39], ["Al", 9.51, 19.04, -6.38], ["Al", 1.89, 1.91, 0.0], ["Al", 1.9, 3.82, -2.13], ["Al", 3.83, 1.95, -2.13], ["Al", 3.82, 3.81, -4.26], ["Al", 3.82, 5.73, -6.38], ["Al", 5.7, 3.8, -6.34], ["Al", 5.75, 5.73, -8.54], ["Al", 5.75, 7.59, -10.62], ["Al", 7.6, 5.71, -6.35], ["Al", 9.46, 3.79, -6.35], ["Ti", 15.21, 15.22, -0.01], ["Ti", -1.84, 9.61, -12.66], ["Ti", -3.81, 7.64, -8.5], ["Ti", -1.92, 5.7, -4.29], ["Ti", -0.04, 7.59, -8.45], ["Ti", 1.87, 9.51, -12.75], ["Ti", -0.01, 3.81, -0.01], ["Ti", 1.91, 5.7, -4.28], ["Ti", 3.82, 7.62, -8.5], ["Ti", 5.69, 9.53, -12.75], ["Ti", 3.79, 3.79, -0.01], ["Ti", 5.7, 5.73, -4.26], ["Ti", 7.6, 7.67, -8.48], ["Ti", 9.49, 5.71, -4.24], ["Ti", -1.91, 9.53, -4.28], ["Ti", 0.0, 11.41, -8.52], ["Ti", 0.01, 7.62, -0.01], ["Ti", 1.91, 9.52, -4.26], ["Ti", 3.78, 11.44, -8.5], ["Ti", 5.69, 13.32, -12.75], ["Ti", 5.69, 17.14, -12.73], ["Ti", 3.82, 7.6, 0.0], ["Ti", 5.69, 9.49, -4.25], ["Ti", 7.63, 11.44, -8.51], ["Ti", 0.0, 15.21, -8.49], ["Ti", 9.53, 9.52, -4.25], ["Ti", -1.9, 13.31, -4.26], ["Ti", 0.0, 11.43, 0.0], ["Ti", 1.89, 13.32, -4.25], ["Ti", 3.79, 15.22, -8.49], ["Ti", 1.89, 9.55, 4.24], ["Ti", 3.81, 11.43, -0.01], ["Ti", 5.7, 13.33, -4.24], ["Ti", 7.61, 15.21, -8.5], ["Ti", -1.87, 17.16, -4.26], ["Ti", 7.63, 11.43, 0.05], ["Ti", 9.52, 13.33, -4.24], ["Ti", 11.4, 11.43, -0.01], ["Ti", -0.01, 15.23, 0.0], ["Ti", 1.88, 17.13, -4.24], ["Ti", 1.93, 13.32, 4.23], ["Ti", 3.83, 15.23, 0.01], ["Ti", 5.68, 17.14, -4.25], ["Ti", 7.63, 19.06, -8.52], ["Ti", 5.7, 13.33, 4.23], ["Ti", 7.62, 15.26, 0.0], ["Ti", 9.47, 17.14, -4.26], ["Ti", 11.42, 15.2, 0.01]]}, "run_times": ["relaxations with the learned potential PET-MAD, and not DFT, 4 runs (180 to 192 atoms): 29 to 33 s each on 4 vCPUs (AMD EPYC, Intel Xeon).", "PBEsol relaxation, in VASP, 4 runs (180 to 192 atoms): 343 to 870 s each on 32 vCPUs (AMD EPYC, Intel Xeon).", "r²SCAN single point with optical matrix elements, in VASP, 6 runs (180 to 192 atoms): 886 to 1,835 s each on 32 vCPUs (AMD EPYC, Intel Xeon).", "PBEsol single point with optical matrix elements, in VASP, 6 runs (180 to 192 atoms): 822 to 1,464 s each on 32 vCPUs (AMD EPYC).", "LDA single point with optical matrix elements, in VASP, 6 runs (180 to 192 atoms): 709 to 1,581 s each on 32 vCPUs (AMD EPYC, Intel Xeon)."]}